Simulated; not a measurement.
{"formula": "CaLa2B10O19", "space_group": "C2", "property": "second-order optical susceptibility", "method": {"name": "r²SCAN perturbation theory to third order, for the electrons at low frequency with the ions held", "program": "The DFT code, with our own scripts for the figures over directions", "known_error": "In our tests on 17 crystals with gaps over 1.5 eV in r²SCAN, a main entry was typically 15% from the one measured with infrared light and at worst 3 times it, in NaNO₂, and small entries were far rougher."}, "notes": ["The response has local fields but no excitons, and keeps r²SCAN's own gap, which is about 5.4 eV on its k-mesh, though a mesh can miss the band edges.", "d is half of χ⁽²⁾, in Voigt's notation with x along a, y along b and z normal to both. Symmetry, and Kleinman's at low frequency, gives the entries that aren't listed, and all change sign in the inverted crystal.", "A powder's d is Kurtz and Perry's root mean square over orientations, which ignores phase matching. The largest d is a size, without its sign.", "Miller's ratio is the powder's d over the cube of the mean linear susceptibility.", "A direction in square brackets is a lattice vector's.", "The remaining notes are on the crystal's structure and ground state.", "The gap in r²SCAN is typically 20 to 30% too narrow, by our tests."], "structure": {"cell": {"a": 11.046, "b": 6.572, "c": 9.118, "beta": 91.44}, "sites": [["Ca", "2a", 0, -0.0035, 0], ["La", "4c", 0.1625, 0.184, 0.6417], ["B", "4c", 0.0384, 0.5083, 0.3383], ["B", "4c", 0.0663, 0.877, 0.3735], ["B", "4c", 0.1151, 0.7452, 0.7706], ["B", "4c", 0.1726, 0.1973, 0.2916], ["B", "4c", 0.2325, 0.2059, 0.0285], ["O", "2b", 0, 0.9503, 0.5], ["O", "4c", 0.0164, 0.8937, 0.7539], ["O", "4c", 0.0708, 0.3088, 0.366], ["O", "4c", 0.0728, 0.5389, 0.7231], ["O", "4c", 0.1104, 0.6629, 0.3872], ["O", "4c", 0.1451, 0.1838, 0.1354], ["O", "4c", 0.1488, 0.7398, 0.9273], ["O", "4c", 0.1772, 0.997, 0.363], ["O", "4c", 0.1943, 0.1853, 0.8886], ["O", "4c", 0.2164, 0.8092, 0.6809]], "relaxed_in": "r²SCAN", "starting_structure": "a measured one from the Crystallography Open Database"}, "values": {"powder_d_pm_per_V": 0.83, "largest_d_with_pump_and_harmonic_polarised_alike_pm_per_V": 1.3, "light_polarised_for_that_d": "along [110]", "d_pm_per_V": {"d16": 1.24, "d22": -0.84, "d23": -0.37, "d14": -0.05}, "refractive_indices_for_light_polarised": {"at θ = 49° from z and φ = 180° from x": 1.701, "along b": 1.701, "at θ = 41° from z and φ = 0° from x": 1.759}, "miller_ratio_pm_per_V": 0.11}, "ground_state": {"method": "r²SCAN", "program": "dft", "energy_above_hull_meV_per_atom": 0, "magnetic_order": "none"}, "run_times": {"this_property": ["r²SCAN DFPT Raman tensors and χ⁽²⁾ with their ground state (32 atoms, 18 k-points, further k-points of its own for the field's response): 69 s on 16 vCPUs (AMD EPYC)."]}}